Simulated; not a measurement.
{"formula": "Ac3MnGa2O9", "space_group": "C2/m", "property": "refractive index and optical absorption", "method": {"name": "r²SCAN+U by independent particles, moved to HSE06's gap, without excitons, local fields, phonons or spin–orbit coupling", "program": "dft", "known_error": "We have no test on magnets, and in our tests on 54 other crystals with direct gaps over 1.2 eV, it missed the refractive index measured below the gap by 3% on average."}, "notes": ["The onsets share the error of HSE06's gap. In our tests on 44 magnetic insulators of 3d metals, HSE06 missed the measured gap, mostly an edge of absorption, by 0.7 eV on average, and was usually too wide.", "Coordinates of k are in the reciprocal axes of the conventional cell.", "The remaining notes are on the crystal's structure and ground state.", "In our tests on oxides, the gap in r²SCAN with a U missed measured ones by 0.5 eV on average, and was about as often too wide as too narrow.", "r²SCAN+U can choose the wrong magnetic order, or give one to a crystal that really has none.", "With a U, an order of the d orbitals can distort a crystal far more than it really does."], "caution": "Some of these results are doubtful; see the notes after them.", "values": {"refractive_index_at_long_wavelengths": 2.1, "electronic_permittivity": 4.43, "refractive_index_at_589_nm": 2.18, "refractive_index_at_589_nm_by_polarisation": {"at 21° from c": 2.12, "along b": 2.18, "at 22° from a": 2.25}, "birefringence_at_long_wavelengths": 0.069, "birefringence_at_589_nm": 0.128, "abbe_number": null, "onset_of_direct_absorption_at_1_per_μm_eV": 2.6, "onset_above_band_gap_eV": 0.49, "onset_of_direct_absorption_at_10_per_μm_eV": 4.75, "direct_absorption_at_589_nm_per_μm": 0, "efficiency_of_an_ideal_solar_cell_0.5_μm_thick_by_direct_absorption_percent": 7.9}, "structure": {"cell": {"a": 9.794, "b": 5.549, "c": 6.854, "beta": 91.24}, "sites": [["Mn", "2a", 0, 0, 0], ["Ga", "4i", 0.3362, 0, 0.6653], ["Ac", "2c", 0, 0, 0.5], ["Ac", "4i", 0.3322, 0, 0.1673], ["O", "2d", 0, 0.5, 0.5], ["O", "4f", 0.25, 0.25, 0.5], ["O", "4i", 0.1852, 0, 0.8394], ["O", "8j", 0.072, 0.2463, 0.1724]], "relaxed_in": "r²SCAN+U (U = 1.7 eV on Mn)", "starting_structure": "a calculated one from the Alexandria database"}, "ground_state": {"method": "r²SCAN+U", "program": "dft", "energy_above_hull_meV_per_atom": 19, "magnetic_order": "ferromagnetic", "kind_of_order_is_decided_in_this_method": false}, "notes_on_the_results": {"notes": ["Every transition is moved up by 1.47 eV, which makes the least direct gap 2.60 eV, as in HSE06. The band gap in HSE06 is 2.11 eV, and without phonons nothing is absorbed between the two.", "The transition across r²SCAN+U's least direct gap, at a point near k = (0, 0.42, 0.49), is weak: its Kane energy 2|p|²/m is 0.49 eV, as a mean over polarisations. No transition at that point up to 3.0 eV higher has a mean Kane energy of 1 eV.", "Some polarisation reaches 1 per μm at 2.60 eV, and at 2.79 eV all of them do, a spread of 0.19 eV. The first polarisation lies at 19° from a and the last along b, 90° apart.", "Up to 10 eV, the mean ε₂, smoothed by 0.1 eV, has peaks of 1.2 at 2.9 eV and 1.4 at 5.0 eV.", "The mean index rises by 0.1549 from 656 to 486 nm, for an Abbe number of 7.6, which doesn't count, since the crystal absorbs at or near those wavelengths.", "Sunlight (AM1.5G) offers 12.3 mA/cm² above the band gap of 2.11 eV, of which a film 500 nm thick on a mirror, with no reflection at its front, absorbs 4.8 by direct transitions. With only the radiative loss of a perfect absorber with that gap, a film's efficiency would be 7.9%. With so indirect a gap a real film also absorbs with a phonon's help, as silicon does, and could be far more efficient. That is as uncertain as the absorption near the edge.", "The shift exceeds the gap that it corrects, so the strength of the absorption near the edge is uncertain. Where that absorption is strong, the index is uncertain too, even at long wavelengths. In a magnet one shift for all transitions is crude, and those within an ion's own shell, which colour many such crystals, are missing.", "The remaining notes are on the crystal's structure and ground state.", "The crystal's relaxation began in space group P-3m1 with 15 atoms in the primitive cell, and didn't keep that symmetry.", "The magnetic order is undecided, since the lowest states are too close to rank with confidence.", "The gap depends on the order: in r²SCAN+U and on the same k-points, another state, with opposed spins and no net moment, has a gap that is 0.30 eV wider."]}, "run_times": {"this_property": ["HSE06 single point with band energies (15 atoms, 36 k-points, bands at 4 k-points, spin-polarised): 47 s on 32 vCPUs (Intel Xeon).", "r²SCAN+U single point with independent-particle optics, 2 runs (15 atoms, 360 k-points, spin-polarised): 33 s (1 k-point for the optics, 61 empty bands) and 14 min (84 empty bands, k·p interpolation between the k-points) on 16 vCPUs (AMD EPYC).", "Together these used 4.4 vCPU-hours."]}}